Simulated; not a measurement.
{"formula": "TiNi2Zn", "space_group": "P4/mmm", "property": "Bader charges", "method": {"name": "r²SCAN, with Bader's analysis of the density", "program": "our DFT code", "known_error": "In our tests on over 100 crystals, our DFT code's and VASP's mean charges of an element differed by 0.01 e in the median, and by about 0.3 e at most, in perchlorates, where our DFT code's match a calculation with all the electrons."}, "notes": ["A Bader charge is not an oxidation state: in a salt it's usually smaller, and in an alloy it also counts how the atoms share the space.", "Our own script averages the atoms' charges, and gives any maximum of the density on a bond between two like atoms of a non-metal or metalloid to those atoms.", "Electrons between the atoms, as in an electride, count as an atom's unless the density has a maximum there."], "structure": {"cell": {"a": 2.99, "c": 5.593}, "sites": [["Ti", "1a", 0, 0, 0], ["Ni", "2h", 0.5, 0.5, 0.2497], ["Zn", "1b", 0, 0, 0.5]], "relaxed_in": "r²SCAN", "starting_structure": "a calculated one from the Alexandria database"}, "values": {"mean_charges_e": {"Ti": 1.42, "Ni": -0.76, "Zn": 0.09}, "mean_basin_volumes_Å3": {"Ti": 9.4, "Ni": 14.2, "Zn": 12.3}}, "ground_state": {"method": "r²SCAN", "program": "our DFT code", "energy_above_hull_meV_per_atom": 61, "magnetic_order": "none"}, "notes_on_the_results": {"notes": ["The remaining notes are on the crystal's structure and ground state.", "The crystal lies 61 meV per atom above another structure of this formula, one from the Materials Project in space group Fm-3m."]}, "run_times": {"this_property": ["Our DFT code, r²SCAN single point with Bader charges (4 atoms, 4,096 k-points): 45 s on 4 vCPUs (Intel Xeon)."]}}